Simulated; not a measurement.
{"formula": "SrMg2Ir", "space_group": "Cmcm", "property": "orbital make-up of the electronic states", "method": {"name": "r²SCAN, with Löwdin's projections of the states", "program": "our DFT code", "known_error": "In our tests on 61 crystals, our DFT code and VASP agreed within 0.05 eV on a centre and 1 point on a share nine times in ten, but another choice of orbitals often changes a share by 10 to 60% of itself, and typically moves a centre by 0.1 eV, or by 0.3 for an early metal's d and 0.7 for a metal's p."}, "notes": ["Our DFT code projects the states on free atoms' orbitals, made orthogonal by Löwdin's method, and our own script averages over energy, so counts and shares are approximate.", "A shell's centre is the mean energy of the middle 80% of its filled states, over all its element's atoms, and its marks are the means around their 10% and 90% points. Its count includes its share of the bonds, so a formally empty shell has one too.", "Energies are from the Fermi level, and states are counted down to −12 eV. A shell may have gaps between its marks, so its centre is a mean and needn't be a level. Weight in a distant band can pull a mark far out, and the centre too.", "Densities of states are of both spins, and are converged to about 5%, except beside narrow peaks and in dips. Those at the Fermi level are averaged over about 0.1 eV, so beside a steep edge they take in its tail.", "The empty d shell of Sr is projected on for the shares, and not for the counts.", "The d shell of Sr is wide enough to take in part of the neighbours' states, so its weight at the Fermi level can be too high.", "These states are calculated without spin–orbit coupling, which would split Ir 5d."], "caution": "Some of these results are doubtful; see the notes after them.", "structure": {"cell": {"a": 4.323, "b": 11.097, "c": 8.067}, "sites": [["Sr", "4c", 0, 0.0515, 0.25], ["Mg", "8f", 0, 0.3268, 0.0636], ["Ir", "4c", 0, 0.7678, 0.25]], "relaxed_in": "r²SCAN", "starting_structure": "a calculated one, made by putting other elements into a structure from the Materials Project or the Crystallography Open Database and relaxing it with the learned potential PET-OMat"}, "values": {"filled_shells": {"Ir 5d": {"electrons_per_atom": 8.9, "centre_eV": -1.99, "lower_mark_eV": -2.9, "upper_mark_eV": -1.2}}, "states_at_the_fermi_level_per_eV_per_atom": 0.48, "mean_states_per_eV_per_atom_in_ranges_from_the_fermi_level": {"−1.5 to 0 eV": 0.48, "−0.3 to 0 eV": 0.47, "0 to 0.3 eV": 0.45, "0 to 1.5 eV": 0.54}, "shares_at_the_fermi_level_percent": {"Sr 4d": 29, "Ir 5d": 23, "the rest": 48}, "states_at_the_fermi_level_per_eV_per_atom_of_its_element": {"Sr 4d": 0.55, "Ir 5d": 0.44}}, "ground_state": {"method": "r²SCAN", "program": "our DFT code", "energy_above_hull_meV_per_atom": 0, "magnetic_order": "none"}, "notes_on_the_results": {"notes": ["Within 1.5 eV of the Fermi level the density of states, per eV and atom and averaged over about 0.1 eV, is highest (1.25) at the lower end of that range. Within 1.5 eV of the Fermi level it is lowest (0.26) at −0.75 eV.", "The rest of the states lies in shells that aren't named, such as most elements' outer s, or in no orbital, as between the atoms. At the Fermi level it is so large that the named shells are a poor description. Most metals' empty p shells aren't projected on, so their neighbours' counts and shares take in part of that weight."]}, "run_times": {"this_property": ["Our DFT code, r²SCAN single point with density of states, 2 runs (8 atoms, 405 k-points, 2,048-point k-mesh for the density of states): 27 to 28 s each on 16 vCPUs (AMD EPYC).", "Of these, the runs added for the analysis of the shells (methods run: r²SCAN) used 7.2 vCPU-minutes.", "Of these, the runs added for the analysis of the Fermi level (methods run: r²SCAN) used 7.5 vCPU-minutes.", "A calculation may also rest on runs that weren't added for it."]}}